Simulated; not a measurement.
{"series": "Wet etching by HF, with 3 further water molecules: Ge–OH, with H or SiH₃ on the centre", "what_changes": "the number of SiH₃ groups on the centre", "about": "These values are gathered from the members' own records, and the series may have further members that aren't given here. A pair of members is compared in the methods that have both. The methods disagree on it if two put it in opposite orders, each by more than any stated margin, and it's otherwise too close to tell if one is within that margin. Signs are counted likewise. A percentage is null where the mean size is within the margin. Agreement between methods doesn't show that they're right.", "quantities": [{"quantity": "the free-energy barrier at 25 °C, in kJ/mol, as the largest rise from the separate reactants, their complex or an intermediate", "methods_and_checks": ["Each cluster is a free molecule, whose name gives the bond that breaks after a dash, or as atoms 1 and 2 of its SMILES, and one step's rate isn't a film's etch rate. The functionals' values are def2-TZVPD single points by PySCF 2.15.1, in SMD water unless another continuum is named, on B3LYP-D4's structures, which a learned potential proposed, and with B3LYP-D4's vibrations. Any CCSD(T) is Psi4 1.11's DLPNO, with MP2's correction to the basis limit and ωB97M-V's solvation. The separate reactants are the cluster alone, and the etchant with its waters, each at 1 mol/L but for water, which is pure. Every method's barrier is along the path whose top is the lowest found by ωB97M-V, though it may start from a minimum beside that path, and every method's highest free energy is on that same path, which needn't be the lowest by the other methods. These calculations missed their check against measurements. ωB97M-V's barriers are 13 kJ/mol (17%) off on average for molecules in water, and order 49 of 53 clearly different pairs rightly, but its differences are about as far off as the measured ones are large. Against films' etch rates it's 27 kJ/mol (30%) off for Si, Ge and their compounds, and 44 (54%) too low for metals' oxides. It orders only 24 of 35 clear pairs of films rightly, and wrongly makes nitride faster than silica in dilute HF, and Ge slower than Si in H₂O₂."], "members": [{"member": "GeH₃–OH", "note": "Associative.", "ωB97M-V": 65.9, "PBE0-D3(BJ)": 62.5, "r²SCAN-D4": 54.1, "LC-ωPBE-D3(BJ)": 65.0, "CCSD(T)": 84.2, "ωB97M-V in C-PCM": 69.7}, {"member": "GeH₂(SiH₃)–OH", "note": "Associative.", "ωB97M-V": 61.6, "PBE0-D3(BJ)": 58.7, "r²SCAN-D4": 48.7, "LC-ωPBE-D3(BJ)": 59.9, "CCSD(T)": 81.9, "ωB97M-V in C-PCM": 67.7}, {"member": "GeH(SiH₃)₂–OH", "note": "Associative.", "ωB97M-V": 61.8, "PBE0-D3(BJ)": 61.9, "r²SCAN-D4": 51.6, "LC-ωPBE-D3(BJ)": 60.7, "ωB97M-V in C-PCM": 68.1}, {"member": "Ge(SiH₃)₃–OH", "note": "Direct.", "ωB97M-V": 70.4, "PBE0-D3(BJ)": 68.5, "r²SCAN-D4": 60.8, "LC-ωPBE-D3(BJ)": 67.2, "ωB97M-V in C-PCM": 78.3}], "agreement": {"margin": 4.0, "all methods": {"on_each_member's_sign": {"agree": 4, "disagree": 0}, "on_each_pair's_order": {"agree": 2, "disagree": 0, "too_close_to_tell": 4}}, "PBE0-D3(BJ) against ωB97M-V": {"on_each_member's_sign": {"agree": 4, "disagree": 0}, "on_each_pair's_order": {"agree": 3, "disagree": 0, "too_close_to_tell": 3}, "mean_difference": -2.03, "mean_absolute_difference_as_percent_of_the_mean_size": 3.2, "mean_absolute_difference_in_changes_between_members_as_percent_of_their_mean_size": 37.7}, "r²SCAN-D4 against ωB97M-V": {"on_each_member's_sign": {"agree": 4, "disagree": 0}, "on_each_pair's_order": {"agree": 4, "disagree": 0, "too_close_to_tell": 2}, "mean_difference": -11.1, "mean_absolute_difference_as_percent_of_the_mean_size": 17.1, "mean_absolute_difference_in_changes_between_members_as_percent_of_their_mean_size": 37.7}, "LC-ωPBE-D3(BJ) against ωB97M-V": {"on_each_member's_sign": {"agree": 4, "disagree": 0}, "on_each_pair's_order": {"agree": 4, "disagree": 0, "too_close_to_tell": 2}, "mean_difference": -1.73, "mean_absolute_difference_as_percent_of_the_mean_size": 2.7, "mean_absolute_difference_in_changes_between_members_as_percent_of_their_mean_size": 24.6}, "ωB97M-V in C-PCM against ωB97M-V": {"on_each_member's_sign": {"agree": 4, "disagree": 0}, "on_each_pair's_order": {"agree": 3, "disagree": 0, "too_close_to_tell": 3}, "mean_difference": 6.02, "mean_absolute_difference_as_percent_of_the_mean_size": 9.3, "mean_absolute_difference_in_changes_between_members_as_percent_of_their_mean_size": 41.0}, "CCSD(T) against ωB97M-V": {"on_each_member's_sign": {"agree": 2, "disagree": 0}, "on_each_pair's_order": {"agree": 0, "disagree": 0, "too_close_to_tell": 1}, "mean_difference": 19.3, "mean_absolute_difference_as_percent_of_the_mean_size": 30.3, "mean_absolute_difference_in_changes_between_members_as_percent_of_their_mean_size": 46.5}}}, {"quantity": "the path's highest free energy above the separate reactants at 25 °C, in kJ/mol", "methods_and_checks": ["Each cluster is a free molecule, whose name gives the bond that breaks after a dash, or as atoms 1 and 2 of its SMILES, and one step's rate isn't a film's etch rate. The functionals' values are def2-TZVPD single points by PySCF 2.15.1, in SMD water unless another continuum is named, on B3LYP-D4's structures, which a learned potential proposed, and with B3LYP-D4's vibrations. Any CCSD(T) is Psi4 1.11's DLPNO, with MP2's correction to the basis limit and ωB97M-V's solvation. The separate reactants are the cluster alone, and the etchant with its waters, each at 1 mol/L but for water, which is pure. Every method's barrier is along the path whose top is the lowest found by ωB97M-V, though it may start from a minimum beside that path, and every method's highest free energy is on that same path, which needn't be the lowest by the other methods. These calculations missed their check against measurements. ωB97M-V's barriers are 13 kJ/mol (17%) off on average for molecules in water, and order 49 of 53 clearly different pairs rightly, but its differences are about as far off as the measured ones are large. Against films' etch rates it's 27 kJ/mol (30%) off for Si, Ge and their compounds, and 44 (54%) too low for metals' oxides. It orders only 24 of 35 clear pairs of films rightly, and wrongly makes nitride faster than silica in dilute HF, and Ge slower than Si in H₂O₂."], "members": [{"member": "GeH₃–OH", "ωB97M-V": 65.9, "PBE0-D3(BJ)": 62.5, "r²SCAN-D4": 54.1, "LC-ωPBE-D3(BJ)": 65.0, "CCSD(T)": 84.2, "ωB97M-V in C-PCM": 69.7}, {"member": "GeH₂(SiH₃)–OH", "ωB97M-V": 61.6, "PBE0-D3(BJ)": 58.7, "r²SCAN-D4": 48.7, "LC-ωPBE-D3(BJ)": 59.9, "CCSD(T)": 81.9, "ωB97M-V in C-PCM": 67.7}, {"member": "GeH(SiH₃)₂–OH", "ωB97M-V": 61.8, "PBE0-D3(BJ)": 61.9, "r²SCAN-D4": 51.6, "LC-ωPBE-D3(BJ)": 60.7, "ωB97M-V in C-PCM": 68.1}, {"member": "Ge(SiH₃)₃–OH", "ωB97M-V": 70.4, "PBE0-D3(BJ)": 68.5, "r²SCAN-D4": 60.8, "LC-ωPBE-D3(BJ)": 67.2, "ωB97M-V in C-PCM": 78.3}], "agreement": {"margin": 4.0, "all methods": {"on_each_member's_sign": {"agree": 4, "disagree": 0}, "on_each_pair's_order": {"agree": 2, "disagree": 0, "too_close_to_tell": 4}}, "PBE0-D3(BJ) against ωB97M-V": {"on_each_member's_sign": {"agree": 4, "disagree": 0}, "on_each_pair's_order": {"agree": 3, "disagree": 0, "too_close_to_tell": 3}, "mean_difference": -2.03, "mean_absolute_difference_as_percent_of_the_mean_size": 3.2, "mean_absolute_difference_in_changes_between_members_as_percent_of_their_mean_size": 37.7}, "r²SCAN-D4 against ωB97M-V": {"on_each_member's_sign": {"agree": 4, "disagree": 0}, "on_each_pair's_order": {"agree": 4, "disagree": 0, "too_close_to_tell": 2}, "mean_difference": -11.1, "mean_absolute_difference_as_percent_of_the_mean_size": 17.1, "mean_absolute_difference_in_changes_between_members_as_percent_of_their_mean_size": 37.7}, "LC-ωPBE-D3(BJ) against ωB97M-V": {"on_each_member's_sign": {"agree": 4, "disagree": 0}, "on_each_pair's_order": {"agree": 4, "disagree": 0, "too_close_to_tell": 2}, "mean_difference": -1.73, "mean_absolute_difference_as_percent_of_the_mean_size": 2.7, "mean_absolute_difference_in_changes_between_members_as_percent_of_their_mean_size": 24.6}, "ωB97M-V in C-PCM against ωB97M-V": {"on_each_member's_sign": {"agree": 4, "disagree": 0}, "on_each_pair's_order": {"agree": 3, "disagree": 0, "too_close_to_tell": 3}, "mean_difference": 6.02, "mean_absolute_difference_as_percent_of_the_mean_size": 9.3, "mean_absolute_difference_in_changes_between_members_as_percent_of_their_mean_size": 41.0}, "CCSD(T) against ωB97M-V": {"on_each_member's_sign": {"agree": 2, "disagree": 0}, "on_each_pair's_order": {"agree": 0, "disagree": 0, "too_close_to_tell": 1}, "mean_difference": 19.3, "mean_absolute_difference_as_percent_of_the_mean_size": 30.3, "mean_absolute_difference_in_changes_between_members_as_percent_of_their_mean_size": 46.5}}}, {"quantity": "the free energy of the whole reaction with the neutral reagent, between separate molecules with no explicit water at 25 °C, in kJ/mol", "methods_and_checks": ["Each cluster is a free molecule, whose name gives the bond that breaks after a dash, or as atoms 1 and 2 of its SMILES, and one step's rate isn't a film's etch rate. The functionals' values are def2-TZVPD single points by PySCF 2.15.1, in SMD water unless another continuum is named, on B3LYP-D4's structures, which a learned potential proposed, and with B3LYP-D4's vibrations. Any CCSD(T) is Psi4 1.11's DLPNO, with MP2's correction to the basis limit and ωB97M-V's solvation. The separate reactants are the cluster alone, and the etchant with its waters, each at 1 mol/L but for water, which is pure.", "Against eight measured equilibria, ωB97M-V's net reactions are 28 kJ/mol (109%) too favourable for the four in which HF replaces a borate's OH, and 6 (47%) off on average for the rest.", "Against the NBS tables (Wagman et al., J. Phys. Chem. Ref. Data 11, Suppl. 2, 1982), ωB97M-V in SMD hydrates a lone HF 14 kJ/mol (43%) too weakly, and a water 4 kJ/mol (16%) too strongly, which by itself makes the side with HF too high."], "members": [{"member": "GeH₃–OH", "ωB97M-V": -31.8, "PBE0-D3(BJ)": -29.4, "r²SCAN-D4": -32.0, "LC-ωPBE-D3(BJ)": -31.5, "CCSD(T)": -27.8, "ωB97M-V in C-PCM": -27.9}, {"member": "GeH₂(SiH₃)–OH", "ωB97M-V": -31.4, "PBE0-D3(BJ)": -29.1, "r²SCAN-D4": -32.0, "LC-ωPBE-D3(BJ)": -30.8, "CCSD(T)": -27.0, "ωB97M-V in C-PCM": -28.4}, {"member": "GeH(SiH₃)₂–OH", "ωB97M-V": -32.4, "PBE0-D3(BJ)": -28.9, "r²SCAN-D4": -31.7, "LC-ωPBE-D3(BJ)": -31.2, "CCSD(T)": -27.7, "ωB97M-V in C-PCM": -30.6}, {"member": "Ge(SiH₃)₃–OH", "ωB97M-V": -32.2, "PBE0-D3(BJ)": -28.8, "r²SCAN-D4": -32.1, "LC-ωPBE-D3(BJ)": -30.7, "CCSD(T)": -27.2, "ωB97M-V in C-PCM": -30.9}], "agreement": {"margin": 4.0, "all methods": {"on_each_member's_sign": {"agree": 4, "disagree": 0}, "on_each_pair's_order": {"agree": 0, "disagree": 0, "too_close_to_tell": 6}}, "PBE0-D3(BJ) against ωB97M-V": {"on_each_member's_sign": {"agree": 4, "disagree": 0}, "on_each_pair's_order": {"agree": 0, "disagree": 0, "too_close_to_tell": 6}, "mean_difference": 2.9, "mean_absolute_difference_as_percent_of_the_mean_size": 9.1, "mean_absolute_difference_in_changes_between_members_as_percent_of_their_mean_size": null}, "r²SCAN-D4 against ωB97M-V": {"on_each_member's_sign": {"agree": 4, "disagree": 0}, "on_each_pair's_order": {"agree": 0, "disagree": 0, "too_close_to_tell": 6}, "mean_difference": 0.0, "mean_absolute_difference_as_percent_of_the_mean_size": 1.3, "mean_absolute_difference_in_changes_between_members_as_percent_of_their_mean_size": null}, "LC-ωPBE-D3(BJ) against ωB97M-V": {"on_each_member's_sign": {"agree": 4, "disagree": 0}, "on_each_pair's_order": {"agree": 0, "disagree": 0, "too_close_to_tell": 6}, "mean_difference": 0.9, "mean_absolute_difference_as_percent_of_the_mean_size": 2.8, "mean_absolute_difference_in_changes_between_members_as_percent_of_their_mean_size": null}, "CCSD(T) against ωB97M-V": {"on_each_member's_sign": {"agree": 4, "disagree": 0}, "on_each_pair's_order": {"agree": 0, "disagree": 0, "too_close_to_tell": 6}, "mean_difference": 4.53, "mean_absolute_difference_as_percent_of_the_mean_size": 14.2, "mean_absolute_difference_in_changes_between_members_as_percent_of_their_mean_size": null}, "ωB97M-V in C-PCM against ωB97M-V": {"on_each_member's_sign": {"agree": 4, "disagree": 0}, "on_each_pair's_order": {"agree": 0, "disagree": 0, "too_close_to_tell": 6}, "mean_difference": 2.5, "mean_absolute_difference_as_percent_of_the_mean_size": 7.8, "mean_absolute_difference_in_changes_between_members_as_percent_of_their_mean_size": null}}}]}